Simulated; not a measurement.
{"formula": "RbCdCl3", "space_group": "Pnma", "property": "point defect", "of": {"defect": "Ag on Cd's site"}, "method": {"name": "r²SCAN+rVV10 supercell at one k-point, searched from several starting structures in PBEsol, corrected for its size, and set against HSE06's band edges", "program": "VASP 6.6.1, with our DFT code for the band edges and the permittivity, and pydefect 0.10.1 for the correction", "known_error": "Twenty-four acceptors' levels were 0.26 eV from measured ones on average, and mostly too deep; formation energies were 0.5 eV off for Schottky and Frenkel pairs, nearly all in halides, and a like calculation of neutral oxygen vacancies was 0.8 eV off."}, "notes": ["Charges from +1 to −3 were calculated, in a supercell of 60 atoms whose images lie 9.7 Å apart. There, at one mean-value k-point, away from Γ, VASP relaxed 17 defect structures with PBEsol, and then, with r²SCAN+rVV10, the best at each charge that the defect held. A relaxation stops, often at its first step in the second functional, once it is predicted to gain under 4 meV more in the first or 8 meV in the second, and that gain is counted. One that runs out of steps may have up to 50 meV left. The size correction (after Kumagai and Oba) uses a static permittivity of 5.5 to 7.6 by axis.", "The remaining notes are on the crystal's structure and ground state.", "The gap of a halide in r²SCAN+rVV10 is typically 25 to 35% too narrow, by our tests."], "caution": "Some of these results are doubtful; see the notes after them.", "values": {"host_band_gap_eV": 5.12, "stable_charges": [1, 0, -1], "transition_levels": [{"charges": "+1/0", "above_valence_band_eV": 0.84, "below_conduction_band_eV": 4.28}, {"charges": "0/-1", "above_valence_band_eV": 2.13, "below_conduction_band_eV": 2.99}], "formation_energy_with_fermi_level_at_valence_band_top_eV": {"+1": -0.13, "0": 0.71, "-1": 2.84}, "formation_energy_with_fermi_level_in_mid_gap_eV": 0.28, "growth_for_these_energies": {"favours_the_defect": "most", "chemical_potentials_from_elements_at_0_K_eV": {"Ag": -0.15, "Cd": -2.12}, "in_equilibrium_with": ["Cl₂ gas at 1000 K and 1 bar", "solid AgCl from the Materials Project", "solid Rb₄CdCl₆ from the Materials Project"]}, "unpaired_electrons": {"+1": null, "0": 1, "-1": 0}, "capture_of_a_carrier": {"charge_before": 0, "captures": "electron", "zero_phonon_line_eV": 2.99, "relaxation_energy_eV": 1.03, "mean_phonon_energy_meV": 26, "huang_rhys_factor": 40.2, "classical_barrier_to_nonradiative_capture_eV": 0.94, "emission_peak_if_radiative_eV": 1.97, "emission_width_at_300_K_eV": 0.56}}, "structure": {"cell": {"a": 8.882, "b": 4.017, "c": 14.893}, "sites": [["Rb", "4c", 0.0745, 0.25, 0.1736], ["Cd", "4c", 0.334, 0.25, 0.9434], ["Cl", "4c", 0.2125, 0.25, 0.7909], ["Cl", "4c", 0.331, 0.25, 0.5043], ["Cl", "4c", 0.4737, 0.25, 0.1012]], "relaxed_in": "r²SCAN+rVV10", "starting_structure": "a measured one from the Crystallography Open Database"}, "ground_state": {"method": "r²SCAN+rVV10", "program": "our DFT code", "energy_above_hull_meV_per_atom": 0, "magnetic_order": "none"}, "notes_on_the_results": {"notes": ["Aligned by the mean electrostatic potential, HSE06's valence-band top lies 0.54 eV below r²SCAN+rVV10's, and its conduction-band bottom 0.26 eV above r²SCAN+rVV10's, whose gap is 4.31 eV with the supercell's settings. Unless it is said below, a deep level stays put while those edges move, so its depth changes by that edge's shift.", "At a charge of −1, it has 6 Cl at 2.58 to 2.89 Å, where Cd had 6 Cl at 2.52 to 2.72 Å. At a charge of 0, with one unpaired electron and 44% of the atoms' spin on one Ag, it has 6 Cl at 2.42 to 2.95 Å, where Cd had 6 Cl at 2.52 to 2.72 Å. At a charge of +1, with two unpaired electrons and 33% of the atoms' spin on one Ag, it has 6 Cl at 2.45 to 2.57 Å, where Cd had 6 Cl at 2.52 to 2.72 Å.", "At a charge of 0 the defect can capture an electron from the conduction-band bottom, which frees 2.99 eV. The atoms then move, by 5.1 amu^½ Å in mass-weighted distance, and give 1.03 eV to phonons, so the emission peaks at 1.97 eV. Of that relaxation, 0.30 eV is the correction for the cell's size, mostly for the ions' polarisation beyond it. The motion and its forces are only those within the cell. By the forces that set off that motion, the phonons' mean energy is 26 meV, and so the Huang–Rhys factor is 40. That makes the band 0.38 eV wide at half its height in the cold, and 0.56 eV at 300 K. The two states' parabolas cross 0.94 eV up, which is the classical barrier to capture without light. Any error in HSE06's gap passes into these energies. Stiff modes rule the phonons' mean energy, so the Huang–Rhys factor is a lower bound. This isn't the light of a transition within Ag's own d or f shells, which wasn't calculated. The electron is taken from its band's edge, though by this method it first traps itself in this crystal, by 0.42 eV, which would lower the zero-phonon line by as much. In our tests in GaN, this method's emission peaks were 0.15 to 0.9 eV too low.", "Where Ag has a partly filled d or f shell, its levels are less sure, since r²SCAN misplaces such a shell. The spin isn't settled, since with no unpaired electrons the charge of +1 lies only about 0.03 eV higher than with two.", "Cl₂ is taken as no richer than at 1000 K and 1 bar, and all else is at 0 K. With the Fermi level less than 0.13 eV above the valence-band top, or less than 2.28 eV below the conduction-band bottom, its energy is below zero, so it would form until it had pushed the Fermi level back.", "By this method, the last hole at a charge of +1 is bound hardly more deeply, if at all, than one that traps itself in the perfect crystal, which gains 0.77 eV with its self-interaction avoided. So it may belong or pass to the host, and that charge may not be stable. Each charge's spin was chosen at a k-point that splits degenerate levels, and in PBEsol unless another came close there, so a higher one may be the true one. Only the nearest neighbours are listed, so longer bonds may be left out. HSE06 often makes so wide a gap too narrow, by a few tenths of an eV or, in the widest, by over 2 eV, so levels may lie further from one edge or both than is given, and one just inside the true gap may be missed. The edges' error also passes into the formation energies of charged states, and of those with a shallow or localised carrier.", "The remaining notes are on the crystal's structure and ground state.", "Learned potentials relaxed some other structures of this formula and put them higher, and DFT didn't calculate them, so one may still be lower."]}, "run_times": {"this_property": ["Our DFT code, r²SCAN single point, 2 runs (20 atoms): 18 s (20 k-points) and 30 s (84 k-points) on 4 vCPUs (AMD EPYC).", "Our DFT code, r²SCAN single point with band energies, 2 runs (20 atoms, 20 k-points): 10 s (bands at 22 k-points) and 18 s (bands at 61 k-points) on 16 vCPUs (AMD EPYC).", "Our DFT code, HSE06 single point with band energies (20 atoms, 18 k-points, bands at 2 k-points): 2.5 min on 16 vCPUs (AMD EPYC).", "Our DFT code, r²SCAN single point with band energies (20 atoms, 32 k-points, bands at 4 k-points): 23 s on 4 vCPUs (AMD EPYC).", "Our DFT code, r²SCAN DFPT Γ-point phonons, permittivity and Born charges with their ground state (20 atoms, 20 k-points, further k-points of its own for the field's response): 61 s on 16 vCPUs (AMD EPYC).", "pydefect, finite-size charge corrections, 19 runs: 2 to 3 s each on 4 vCPUs (AMD EPYC), summing to 48 s.", "Its runs, timed or not, include those on the perfect crystal, and any on an element, but not those behind its hull of competing phases."]}}